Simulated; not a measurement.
{"formula": "Ca5MgSe6", "space_group": "C2/m", "property": "electronic permittivity and Born charges", "method": {"name": "HSE06 perturbation theory, with the ions held, on the structure from r²SCAN+rVV10", "program": "dft", "known_error": "In our tests of HSE06 on 19 crystals without moments, the electronic permittivity was typically 2% from the measured one, and at worst 35% too low."}, "notes": ["The indices and the reflectance, at normal incidence, hold well below the gap and above the vibrations, and the polarisability is by Clausius and Mossotti's relation. A single permittivity is a mean over directions, and the single index and the reflectance follow from the mean electronic permittivity. The principal indices are listed lowest first, and the birefringence is their spread.", "Tensors have x along a and y in the plane of a and b, and a Born tensor is that of the atom at its site's listed position, with a row for each direction of the field. An element's sites are numbered in the structure's order.", "The structure's stability wasn't tested in HSE06.", "The remaining notes are on the crystal's structure and ground state.", "The gap in r²SCAN+rVV10 is typically 20 to 30% too narrow, by our tests."], "caution": "Some of these results are doubtful; see the notes after them.", "structure": {"cell": {"a": 7.151, "b": 12.388, "c": 7.148, "beta": 109.49}, "sites": [["Ca", "2a", 0, 0, 0], ["Ca", "4g", 0, 0.3319, 0], ["Ca", "4h", 0, 0.1663, 0.5], ["Mg", "2d", 0, 0.5, 0.5], ["Se", "4i", 0.2591, 0, 0.7428], ["Se", "8j", 0.2426, 0.3386, 0.7437]], "relaxed_in": "r²SCAN+rVV10", "starting_structure": "a calculated one from the Alexandria database"}, "values": {"electronic_permittivity": 5.15, "refractive_index": 2.27, "principal_refractive_indices": [2.27, 2.27, 2.271], "birefringence": 0.001, "reflectance_below_the_gap": 0.151, "electronic_polarisability_Å3_per_formula_unit": 41.4, "electronic_permittivity_tensor": [[5.15, 0, 0], [0, 5.15, 0], [0, 0, 5.16]], "born_charges_e": [{"site": "Ca1", "mean": 2.33, "tensor": [[2.38, 0, 0.03], [0, 2.22, 0], [0.02, 0, 2.38]]}, {"site": "Ca2", "mean": 2.32, "tensor": [[2.25, 0, -0.02], [0, 2.34, 0], [-0.01, 0, 2.37]]}, {"site": "Ca3", "mean": 2.3, "tensor": [[2.34, 0, 0], [0, 2.34, 0], [0, 0, 2.21]]}, {"site": "Mg", "mean": 2.48, "tensor": [[2.48, 0, -0.01], [0, 2.47, 0], [0, 0, 2.5]]}, {"site": "Se1", "mean": -2.34, "tensor": [[-2.37, 0, 0.05], [0, -2.33, 0], [0.05, 0, -2.33]]}, {"site": "Se2", "mean": -2.34, "tensor": [[-2.33, 0.02, -0.03], [0.02, -2.35, 0.05], [-0.03, 0.04, -2.35]]}]}, "ground_state": {"method": "r²SCAN+rVV10", "program": "dft", "energy_above_hull_meV_per_atom": 19, "magnetic_order": "none"}, "notes_on_the_results": {"notes": ["Those differ slightly, which adds to the error of any difference between the runs, and can by itself fail a check.", "The field's first k-mesh was too coarse, so HSE06's response is from a finer one."]}, "run_times": {"this_property": ["HSE06 single point (12 atoms, 8 k-points): 9 s on 16 vCPUs (Intel Xeon).", "HSE06 DFPT permittivity and Born charges with their ground state (12 atoms, 8 k-points): 6.4 min on 16 vCPUs (Intel Xeon).", "r²SCAN DFPT permittivity and Born charges with their ground state (12 atoms, 8 k-points): 2.4 min on 4 vCPUs (Intel Xeon).", "r²SCAN DFPT permittivity and Born charges with their ground state (12 atoms, 36 k-points, further k-points of its own for the field's response): 35 s on 16 vCPUs (AMD EPYC).", "HSE06 DFPT permittivity and Born charges with their ground state (12 atoms, 36 k-points, further k-points of its own for the field's response): 3.6 min on 32 vCPUs (Intel Xeon).", "Together these used 4.0 vCPU-hours."]}}